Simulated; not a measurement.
{"formula": "BaAg2Sn2", "space_group": "P4/nmm", "property": "Bader charges", "method": {"name": "r²SCAN, with Bader's analysis of the density", "program": "our DFT code", "known_error": "In our tests on over 100 crystals, our DFT code's and VASP's mean charges of an element differed by 0.01 e in the median, and by about 0.3 e at most, in perchlorates, where our DFT code's match a calculation with all the electrons."}, "notes": ["Sites are numbered by element in the order of the structure's list, and are given only where an element's atoms differ by 0.05 e or more.", "A Bader charge is not an oxidation state: in a salt it's usually smaller, and in an alloy it also counts how the atoms share the space.", "Our own script averages the atoms' charges, and gives any maximum of the density on a bond between two like atoms of a non-metal or metalloid to those atoms.", "Electrons between the atoms, as in an electride, count as an atom's unless the density has a maximum there.", "The values leave out spin–orbit coupling."], "values": {"mean_charges_e": {"Ba": 1.29, "Ag": -0.5, "Sn": -0.15}, "charges_of_unlike_sites_e": {"Ag1": -0.43, "Ag2": -0.56, "Sn1": -0.1, "Sn2": -0.2}, "mean_basin_volumes_Å3": {"Ba": 28.0, "Ag": 24.6, "Sn": 28.6}}, "structure": {"origin_choice": 2, "cell": {"a": 4.823, "c": 11.547}, "sites": [["Ba", "2c", 0.25, 0.25, 0.2446], ["Ag", "2a", 0.75, 0.25, 0], ["Ag", "2c", 0.25, 0.25, 0.6339], ["Sn", "2b", 0.75, 0.25, 0.5], ["Sn", "2c", 0.25, 0.25, 0.8745]], "relaxed_in": "r²SCAN", "starting_structure": "a calculated one from the Open Quantum Materials Database"}, "ground_state": {"method": "r²SCAN", "program": "our DFT code", "energy_above_hull_meV_per_atom": 26, "magnetic_order": "none"}, "notes_on_the_results": {"notes": ["The remaining notes are on the crystal's structure and ground state.", "The crystal lies 26 meV per atom above another structure of this formula, a measured one (COD 7209364) in space group I4/mmm."]}, "run_times": {"this_property": ["Our DFT code, r²SCAN single point with Bader charges (10 atoms, 300 k-points): 41 s on 4 vCPUs (Intel Xeon)."]}}